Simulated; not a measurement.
{"formula": "LaMg2Al", "space_group": "Cmcm", "property": "relaxed structure and formation energy", "method": {"name": "r²SCAN", "program": "dft", "known_error": "On alloys and other crystals with few anions or none in our tests, it missed measured formation enthalpies by 0.05 eV per atom and volumes by 1.5% on average. Its competing phases and elements may have used any of our builds. Put on one zero, their energies agreed within 0.13 meV per atom in nine of ten, but about one magnetic run in fifty ended in another state."}, "notes": ["A learned potential took the relaxation's first steps, and DFT finished it. No distortion of lower symmetry was looked for, except any that an order of spins or orbitals brings, so the crystal may be unstable against one.", "The hull is built from a list of measured and predicted phases of these elements, in the same method. Most of those were relaxed by a learned potential and then loosely by DFT, which in a few left the potential's cell as it was.", "The states at the Fermi level are averaged over about 0.1 eV.", "The formation energy is relative to double hcp La, hcp Mg and fcc Al.", "Our list of phases has no other structure of this formula, so none was compared."], "values": {"formation_energy_eV_per_atom": -0.243, "energy_above_hull_meV_per_atom": 43, "cohesive_energy_eV_per_atom": 2.98, "band_gap_eV": 0.0, "states_at_fermi_level_per_eV_per_atom": 0.31, "unenhanced_sommerfeld_coefficient_mJ_per_K2_per_mol_of_atoms": 0.73, "density_g_per_cm3": 3.51, "volume_Å3_per_atom": 25.39, "magnetic_order": "none", "dimensions_of_bonding": 3, "is_polar": false, "nearest_neighbours_Å": {"Mg–Mg": 2.9, "Mg–Al": 2.92, "La–Al": 3.27}, "neighbours": {"La": "3 Al (1 at 3.27 and 2 at 3.42 Å) and 10 Mg (4 at 3.34, 2 at 3.50 and 4 at 3.77 Å)", "Mg": "2 Mg at 2.90 and 3.13 Å, 3 Al (1 at 2.92 and 2 at 2.93 Å) and 5 La (2 at 3.34, 1 at 3.50 and 2 at 3.77 Å) [2 more Mg at 3.68 Å]", "Al": "6 Mg (2 at 2.92 and 4 at 2.93 Å) and 3 La (1 at 3.27 and 2 at 3.42 Å)"}, "lowest_mixture_of_other_formulas": [{"formula": "LaMg3", "space_group": "Fm-3m", "share_of_atoms": 0.409, "formation_energy_eV_per_atom": -0.152, "structure_is_from": "the Materials Project"}, {"formula": "LaAl2", "space_group": "Fd-3m", "share_of_atoms": 0.375, "formation_energy_eV_per_atom": -0.541, "structure_is_from": "the Materials Project"}, {"formula": "La2Mg17", "space_group": "P6_3/mmc", "share_of_atoms": 0.216, "formation_energy_eV_per_atom": -0.093, "structure_is_from": "the Materials Project"}], "energy_above_that_mixture_meV_per_atom": 43}, "structure": {"cell": {"a": 4.855, "b": 11.345, "c": 7.377}, "sites": [["La", "4c", 0, 0.0863, 0.25], ["Mg", "8f", 0, 0.3666, 0.0532], ["Al", "4c", 0, 0.7985, 0.25]], "relaxed_in": "r²SCAN", "before_relaxation": {"source": "a calculated one from the Alexandria database", "space_group": "Cmcm", "cell": {"a": 4.86, "b": 11.313, "c": 7.39}, "sites": [["La", "4c", 0, 0.088, 0.25], ["Mg", "8f", 0, 0.3682, 0.053], ["Al", "4c", 0, 0.7988, 0.25]]}}, "notes_on_the_results": {"notes": ["The relaxed crystal is itself among the listed phases, one from Alexandria.", "No lower state came from starting with parallel or opposed spins."]}, "run_times": {"relaxation_and_ground_state": ["The learned potential PET-MAD, first guess at the structure, which DFT may not use (8 atoms): 15 s on 4 vCPUs (AMD EPYC).", "r²SCAN single point, 7 runs (8 atoms): from 8 s (162 k-points, light settings) to 19 s (162 k-points, spin-polarised, light settings) on 4 vCPUs (AMD EPYC), summing to 90 s.", "r²SCAN single point, 4 runs (16 atoms, 96 k-points, spin-polarised, light settings): 10 to 13 s each on 16 vCPUs (AMD EPYC), summing to 43 s.", "r²SCAN relaxation (8 atoms, 192 k-points, 5 steps): 6 s on 16 vCPUs (AMD EPYC).", "r²SCAN single point with band energies (8 atoms, 240 k-points, bands at 208 k-points): 9 s on 16 vCPUs (AMD EPYC).", "Together these used 22 vCPU-minutes."]}}